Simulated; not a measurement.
{"title": "The residual resistivity of TiSi2 (C54) with In on sites of Si, 11.9 for each 100 of all its sites, which is 18% of its Si sites", "composition, at.%": {"Ti": 33.3, "Si": 54.8, "In": 11.9}, "the perfect crystal": "TiSi2 (C54), Fddd (70)", "series": ["The residual resistivity of TiSi2 (C54) with In on sites of Si", "The residual resistivity of TiSi2 (C54) with defects, about 12 for each 100 of all the crystal's sites", "The residual resistivity of silicides with In on sites of Si, about 12 for each 100 of all the crystal's sites"], "method": "The Kubo–Greenwood formula, summed by our own script on the levels and velocities of plane-wave PAW DFT in VASP 6.6.1, in r²SCAN, PBEsol and LDA, all on structures that PBEsol relaxed at 400 eV on 2×2×2 k-points. Each method has one self-consistent run on each cell, on 8 other inequivalent k-points, at 400 eV, with a Gaussian smearing of 0.1 eV and the PBE PAW datasets Si, Ti_pv and In. The runs have no spin, and no moments were tried. A periodic cell conducts perfectly by itself, so each one's conductivity, as a mean over directions, was summed with an added scattering rate η of 0.1 to 0.5 eV (a Lorentzian's half width), and fitted to 1/(ρ + aη) + cη. The result is the cells' mean ρ, and the extrapolation is our own. The atoms are at rest, so it leaves out phonons, as well as grain boundaries, surfaces, spin–orbit coupling and localisation beyond the cell.", "structures found by": "Three supercells of different shapes each had 70 Ti and 140 Si sites. In each, 25 random Si atoms were replaced by In. Each cell was shaken and relaxed on the learned potential PET-MAD, and PBEsol then relaxed its atoms and its cell. The disorder is frozen in, and wasn't annealed. We didn't calculate whether the crystal would hold so much, or would hold it in this form, so a real film may instead have other defects, clusters or a second phase.", "our tests": "We compared about 680 of our results with about 3 defects for each 100 sites, in PBEsol, with the dilute limit by another method and program, which they needn't match exactly. In hosts with ample carriers, about 530 defects with no spin gave a median of 0.99 times that limit, with four fifths between 0.78 and 1.22 times, and all between 0.3 and 2.5. Another 70 weak scatterers, whose limit is under 5 µΩ·cm, gave 0.8 to 2.3 times, and 34 that were run with spin 0.2 to 1.9. In semimetals and other hosts with few carriers, 46 gave 0.1 to 3.3 times. That leaves out the cases that we call unresolved and ten whose guests lay in another place, and no larger amount was compared. The functionals share these errors, so their spread is no bound on them.", "lab check": "This method narrowly passed its lab check on crystals. r²SCAN (or PBEsol, for three with moments) was off by a factor of 1.32 on average, where our limit for passing is 1.35, against the measured residual resistivities of 21 crystals with 2 to 26% of vacancies or solutes. It gave 0.6 to 1.3 times the measured value, but 3.5 times for one nitride whose perfect crystal is unstable. It put in the right order all ten pairs that differ only in amount, and whose measured values differ by over 20%. None had interstitials or exchanged atoms, and none was of NiAl, TiN, Ru, Mo, Rh or Ir.", "results": {"r²SCAN": {"the residual resistivity, in µΩ·cm": 57.2, "the same from each cell alone, µΩ·cm": [48.4, 67.0, 56.4], "the same from η of 0.2 to 0.6 eV, µΩ·cm": 59.4, "the same for the perfect crystal, which should give zero, µΩ·cm": 1.1, "states at the Fermi level, per eV and atom": 0.47, "the perfect crystal's states there": 0.36}, "PBEsol": {"the residual resistivity, in µΩ·cm": 56.2, "the same from each cell alone, µΩ·cm": [47.3, 65.8, 55.6], "the same from η of 0.2 to 0.6 eV, µΩ·cm": 58.7, "the same for the perfect crystal, which should give zero, µΩ·cm": 1.4, "states at the Fermi level, per eV and atom": 0.51, "the perfect crystal's states there": 0.39}, "LDA": {"the residual resistivity, in µΩ·cm": 56.4, "the same from each cell alone, µΩ·cm": [47.6, 66.0, 55.7], "the same from η of 0.2 to 0.6 eV, µΩ·cm": 58.9, "the same for the perfect crystal, which should give zero, µΩ·cm": 1.4, "states at the Fermi level, per eV and atom": 0.52, "the perfect crystal's states there": 0.4}}, "the methods' range, as % of their mean": 2, "the resistivity over the number of defects for each 100 of all the sites, µΩ·cm": {"r²SCAN": 4.8, "PBEsol": 4.7, "LDA": 4.7}, "each element's rough share of the states at the Fermi level within the atoms' spheres, in r²SCAN, %": {"Ti": 76, "Si": 12, "In": 12}, "the relaxed cells, in PBEsol": {"density, g/cm³": 4.95, "the perfect crystal's density, g/cm³": 4.18, "swelling over the perfect crystal with as many sites, % by volume (unsure by 0.5 points or more)": 9.7, "the largest principal strain of any cell against the perfect crystal, at equal volumes, % (unsure by up to 2 points)": 0.5, "rms move of the atoms from their sites, Å": 0.14, "shortest and typical distance from an atom of the first element to the nearest of the second, Å": {"In–In": [2.7, 2.93], "In–Ti": [2.61, 2.7], "In–Si": [2.59, 2.7], "Ti–Ti": [2.91, 3.12], "Ti–Si": [2.46, 2.54], "Si–Si": [2.42, 2.53]}}, "the first cell": {"vectors, Å": [[-4.915, -12.612, 4.366], [4.938, 4.205, 13.126], [-12.333, 8.426, 4.366]], "atoms, Å": [["Si", -16.0, -3.5, 10.84], ["Si", -3.74, -9.12, 6.6], ["Si", -14.8, -2.84, 13.06], ["Si", -2.5, -5.67, 8.8], ["Si", -3.76, -3.52, 6.56], ["Si", -3.74, -0.75, 6.53], ["Si", -2.58, -2.86, 8.64], ["Si", -2.45, 2.73, 8.77], ["Si", -1.26, 3.55, 6.65], ["Si", 0.05, 1.41, 8.82], ["Si", -4.92, -5.71, 13.14], ["Si", -3.78, -4.83, 11.0], ["Si", -2.36, -6.98, 13.29], ["Si", -2.43, -1.34, 13.04], ["Si", -1.19, -0.63, 10.86], ["Si", 0.01, -2.77, 13.22], ["Si", 0.04, 2.87, 13.12], ["Si", 1.22, 0.73, 10.93], ["Si", 1.24, 3.55, 10.98], ["Si", 2.42, 1.46, 13.14], ["Si", -2.32, -5.64, 17.4], ["Si", -1.19, -7.67, 15.4], ["Si", -1.18, -4.89, 15.33], ["Si", -4.89, -11.14, 4.38], ["Si", -5.08, -5.66, 4.48], ["Si", 1.2, -3.57, 15.27], ["Si", -2.59, -6.92, 4.24], ["Si", -2.49, -1.34, 4.37], ["Si", -1.24, -3.45, 2.2], ["Si", -1.38, -0.66, 2.23], ["Si", -12.44, 5.7, 8.69], ["Si", -4.93, -9.78, 8.79], ["Si", -6.18, 0.58, 6.51], ["Si", -4.99, 1.35, 8.61], ["Si", -3.64, 4.86, 6.64], ["Si", -2.43, 5.58, 8.79], ["Si", -7.38, -1.32, 13.13], ["Si", -6.19, -3.47, 10.84], ["Si", -6.12, -0.78, 10.94], ["Si", -4.87, 2.84, 13.18], ["Si", -3.63, 3.59, 11.0], ["Si", -2.37, 1.45, 13.19], ["Si", -2.45, 7.02, 13.17], ["Si", -1.19, 4.97, 10.97], ["Si", -6.13, -4.93, 15.3], ["Si", 0.03, 5.65, 13.14], ["Si", -4.94, -1.39, 17.45], ["Si", -3.6, -3.54, 15.42], ["Si", -3.69, -0.78, 15.26], ["Si", -2.48, -2.85, 17.54], ["Si", -1.28, 0.77, 15.33], ["Si", -1.11, 3.53, 15.2], ["Si", -4.91, -2.84, 4.38], ["Si", -4.87, 2.77, 4.35], ["Si", -3.71, 0.69, 2.15], ["Si", -2.55, 1.46, 4.23], ["Si", -7.3, -5.65, 8.61], ["Si", -6.12, -7.67, 6.58], ["Si", -6.18, -4.88, 6.55], ["Si", -4.96, -7.02, 8.68], ["Si", -4.92, -1.38, 8.72], ["Si", -8.54, 4.87, 6.61], ["Si", -13.53, -4.91, 10.84], ["Si", -7.4, 5.63, 8.7], ["Si", -12.33, -1.34, 13.08], ["Si", -11.09, -3.46, 10.87], ["Si", -11.09, -0.76, 10.93], ["Si", -9.82, -2.79, 13.04], ["Si", -9.88, 2.75, 13.11], ["Si", -8.68, 3.61, 11.05], ["Si", -7.39, 1.5, 13.14], ["Si", -7.25, 6.88, 13.02], ["Si", -6.14, 4.93, 10.92], ["Si", -6.27, 7.81, 11.01], ["Si", -4.95, 5.63, 13.05], ["Si", -9.85, -1.37, 17.42], ["Si", -8.63, -3.52, 15.28], ["Si", -8.63, -0.78, 15.3], ["Si", -7.4, -2.87, 17.47], ["Si", -7.28, 2.72, 17.41], ["Si", -6.15, 3.56, 15.32], ["Si", -4.85, 1.38, 17.58], ["Si", -9.84, 2.75, 4.32], ["Si", -3.67, 7.79, 15.31], ["Si", -7.22, 1.57, 4.46], ["Si", -12.28, -5.51, 8.63], ["Si", -11.08, -7.62, 6.5], ["Si", -11.05, -4.91, 6.5], ["Si", -9.81, -7.0, 8.71], ["Si", -9.84, -1.37, 8.76], ["Si", -8.59, -3.47, 6.53], ["Si", -8.73, -0.68, 6.64], ["Si", -7.41, -2.88, 8.74], ["Si", -1.31, -4.9, 6.63], ["Si", -12.35, 1.39, 13.13], ["Si", -0.11, -1.49, 8.76], ["Si", -9.72, 5.74, 13.18], ["Si", 2.42, 2.91, 8.77], ["Si", -8.68, 9.14, 10.81], ["Si", -13.52, -0.76, 15.34], ["Si", 0.02, -5.59, 13.12], ["Si", -11.08, 3.58, 15.24], ["Si", -9.73, 1.43, 17.63], ["Si", -8.62, 4.88, 15.3], ["Si", -7.39, 5.56, 17.49], ["Si", -6.07, 9.07, 15.33], ["Si", -10.97, -0.68, 19.59], ["Si", -14.87, -1.33, 8.85], ["Si", -8.56, 0.66, 19.7], ["Si", -12.32, -2.75, 8.71], ["Si", -12.34, 2.86, 8.83], ["Si", -11.11, 0.76, 6.55], ["Si", -11.06, 3.53, 6.58], ["Si", -9.99, 1.44, 8.63], ["Si", -9.71, 7.0, 8.64], ["Ti", -1.22, -6.33, 10.98], ["Ti", -2.46, -8.51, 8.79], ["Ti", -1.15, 2.19, 10.97], ["Ti", -2.48, -0.12, 8.69], ["Ti", -3.68, -6.28, 15.34], ["Ti", -0.06, 4.16, 8.88], ["Ti", -1.31, -2.12, 15.34], ["Ti", -2.45, -4.27, 13.26], ["Ti", -3.72, -2.01, 2.19], ["Ti", -0.1, 0.09, 13.04], ["Ti", -6.08, -10.53, 6.54], ["Ti", 2.42, 4.25, 13.13], ["Ti", -3.76, -6.27, 6.56], ["Ti", -4.93, -8.39, 4.39], ["Ti", -1.38, -2.2, 6.53], ["Ti", -2.42, -4.15, 4.49], ["Ti", 1.31, 2.13, 6.57], ["Ti", 0.0, 0.04, 4.14], ["Ti", -3.6, 6.29, 11.03], ["Ti", -4.79, 4.1, 8.87], ["Ti", -6.21, -2.2, 15.38], ["Ti", -7.34, -4.19, 13.18], ["Ti", -3.69, 2.01, 15.25], ["Ti", -4.9, 0.09, 13.12], ["Ti", -1.19, 6.35, 15.31], ["Ti", -2.37, 4.23, 13.05], ["Ti", -8.63, -6.19, 6.51], ["Ti", -4.99, -4.17, 17.42], ["Ti", -6.13, -2.14, 6.64], ["Ti", -7.42, -4.3, 4.36], ["Ti", -3.67, 2.09, 6.53], ["Ti", -4.87, 0.03, 4.33], ["Ti", -6.16, -6.3, 10.91], ["Ti", -7.32, -8.38, 8.85], ["Ti", -3.72, -2.1, 10.8], ["Ti", -4.94, -4.23, 8.73], ["Ti", -11.03, -2.16, 15.16], ["Ti", -12.35, -4.14, 13.06], ["Ti", -8.64, 2.2, 15.31], ["Ti", -9.85, -0.06, 13.1], ["Ti", -6.14, 6.29, 15.29], ["Ti", -7.36, 4.22, 13.14], ["Ti", -8.55, -2.05, 19.55], ["Ti", -4.86, 8.38, 13.12], ["Ti", -11.03, -2.11, 6.56], ["Ti", -7.45, -0.09, 17.58], ["Ti", -8.72, 2.04, 6.45], ["Ti", -5.03, 4.21, 17.6], ["Ti", -6.27, 6.37, 6.42], ["Ti", -7.36, 4.26, 4.27], ["Ti", -8.6, -2.08, 10.91], ["Ti", -9.91, -4.16, 8.6], ["Ti", -6.06, 2.2, 11.05], ["Ti", -7.31, -0.18, 8.64], ["Ti", 1.18, -2.12, 10.84], ["Ti", -0.05, -4.31, 8.77], ["Ti", -8.78, 10.67, 15.3], ["Ti", -9.97, 8.5, 13.07], ["Ti", -11.13, 2.1, 19.7], ["Ti", -12.39, 0.09, 17.63], ["Ti", -13.43, 2.21, 6.64], ["Ti", -9.91, 4.13, 17.37], ["Ti", -11.1, 6.31, 6.71], ["Ti", -7.34, 8.34, 17.61], ["Ti", -13.54, -2.18, 10.91], ["Ti", -14.72, -4.03, 8.71], ["Ti", -11.11, 2.06, 10.94], ["Ti", -12.2, 0.02, 8.74], ["Ti", -8.53, 6.32, 10.9], ["Ti", -9.86, 4.25, 8.67], ["In", -1.22, 0.73, 6.47], ["In", -3.69, -7.66, 11.01], ["In", -1.29, -3.48, 10.97], ["In", 1.16, -0.65, 15.4], ["In", -6.1, 3.53, 6.55], ["In", -4.97, 6.96, 8.81], ["In", -8.61, -4.92, 10.83], ["In", -4.88, -2.8, 13.13], ["In", -3.65, 0.77, 10.89], ["In", -7.38, -1.35, 4.37], ["In", -8.56, -9.05, 6.51], ["In", -8.58, 0.74, 10.87], ["In", -6.19, 0.68, 15.36], ["In", -3.64, 4.9, 15.36], ["In", -7.47, 2.71, 8.82], ["In", -13.63, 0.7, 10.87], ["In", -11.12, 4.89, 10.95], ["In", -11.12, 7.69, 10.81], ["In", -7.4, 9.82, 13.11], ["In", -11.06, 0.72, 15.37], ["In", -9.87, 6.99, 17.49], ["In", -8.55, 7.79, 15.21], ["In", -7.38, 11.27, 17.52], ["In", -9.81, 5.66, 4.41], ["In", -13.56, -0.68, 6.55]]}, "run_times": ["relaxations with the learned potential PET-MAD, and not DFT, 4 runs (210 atoms): 32 to 38 s each on 4 vCPUs (Intel Xeon).", "PBEsol relaxation, in VASP, 4 runs (210 atoms): 601 to 4,085 s each on 32 vCPUs (AMD EPYC, Intel Xeon).", "r²SCAN single point with optical matrix elements, in VASP, 6 runs (210 atoms): 2,737 to 6,951 s each on 32 vCPUs (AMD EPYC, Intel Xeon).", "PBEsol single point with optical matrix elements, in VASP, 6 runs (210 atoms): 1,251 to 2,874 s each on 32 vCPUs (AMD EPYC, Intel Xeon).", "LDA single point with optical matrix elements, in VASP, 6 runs (210 atoms): 875 to 2,397 s each on 32 vCPUs (AMD EPYC, Intel Xeon)."]}